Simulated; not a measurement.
{"material": "amorphous SiO₂/largely crystalline HfO₂ with an oxide layer of 50% Mo and 50% Y", "family": "dipole layers between amorphous silica and largely crystalline hafnia", "design": {"dopant": "Y", "codopant": "Mo", "share": 50}, "added_cations_1e14_per_cm2": {"Mo": 3.63, "Y": 3.63}, "method": "Learned potentials made this structure. NEP89 quenched the two films, and PET-MAD relaxed them, and then, with every mass set to 25 u, melted the middle of the stack at 5000 K, held it at 3200 K for 4.5 ps, cooled it to 1400 K in 9 ps and then to 100 K, and relaxed it. r²SCAN at 500 eV (PAW, Γ point, dipole correction) then relaxed it for up to 12 steps, towards 0.12 eV/Å. Atoms tagged 0 stayed where the potentials put them, and those tagged 2 moved as one body. The undoped stacks' and crystalline oxides' values were calculated beforehand in the DFT code, with the same PAW files. A threshold shift is the vacuum step of a blank, which is the same stack with a layer of HfO₂, less this stack's.", "check_against_measurements": "This method missed its check: for six elements, differences between mean shifts were 0.32 V off, where 0.25 was allowed and predicting no change gives 0.44. That supports a large change's direction, and not its size. The other quantities are unchecked. No measured shift was compared for Mo. Measured with Y alone, in other stacks: −0.14 V for 0.1 nm of its oxide, and −0.22 V for 0.7 nm (Zheng et al., IEEE Transactions on Electron Devices, 2022).", "limits": "There is no silicon channel, gate metal or fixed charge, and the layer was put at the interface by hand. The potentials have no explicit long-range electrostatics. PET-MAD's energies favour large dipoles more than r²SCAN's do, so it probably exaggerates differences between layers. The slab's free faces can set its gap. The melt's height is fixed by an assumed volume for each oxide, which the added thickness mostly repeats.", "note": "This is one small glass. Its step scatters from glass to glass by 0.6 to 1.2 V, depending on the layer, so only the mean of many is a prediction. A state's shares are as the DFT code divides it among the atoms, and another division would give other shares.", "zero_of_the_shifts": "The blank only adds HfO₂ to HfO₂, which should shift nothing, yet its vacuum step lies 0.26 ± 0.05 V from that of the stack with no layer, for an unknown cause. So the zero of these shifts is unsure by about that much, and those from the blank were mostly more negative than the measured ones. This layer's mean shift is negative from the blank and positive from the stack with no layer, so the calculation doesn't show which way it moves a threshold.", "threshold_shift_of_all_cells_V": {"mean": -0.226, "standard_error": 0.074, "cells": 128, "mean_from_the_stack_with_no_layer": 0.039}, "r2SCAN": {"vacuum_step_hafnia_less_silica_eV": -2.002, "slab_gap_eV": 2.361, "highest_filled_state_shares": {"O": 0.95, "Si": 0.03, "Hf": 0.0, "Y": 0.02, "Mo": 0.0}, "lowest_empty_state_shares": {"O": 0.39, "Si": 0.0, "Hf": 0.05, "Y": 0.01, "Mo": 0.55}, "threshold_shift_V": 0.148, "largest_force_left_eV_per_angstrom": 0.076, "dopants": {"Mo": {"effective_coordination_number": 4.08, "oxygen_bond_angstrom": 1.783, "share_of_its_oxygens_on_Si": 0.0, "share_of_its_oxygens_on_Hf": 0.65}, "Y": {"effective_coordination_number": 5.29, "oxygen_bond_angstrom": 2.258, "share_of_its_oxygens_on_Si": 0.43, "share_of_its_oxygens_on_Hf": 0.43}}, "Si_O_Si_bridges": 43, "oxygens_on_one_Si": 10, "O_O_bonds": 0}, "structure_from_the_learned_potentials": {"cell_angstrom": [10.5, 10.5, 30.0], "elements": "O O O O O O O O O O Si O O Si O Si O Si Si Si O O Si O Si Si O O O O O O O O O Si Si Si Si O O O O Si Si Si Si O O O O O O Si O Si Si Si O Si Si O O O Si O O O O O O O Hf O O Hf O O O Hf Hf O Hf O Hf Hf Hf Hf O Hf O O Hf O O O Hf Hf Hf O O O O O O O O O O O O Hf Hf O Hf Hf O O O Hf O O Hf O O O O O Hf O O O O O O Hf O O Hf O O O O Hf O Y O O Y O O Y O O O Mo O O O O Y O O Mo Mo O O O Mo O", "tags": "00000010100110011001011100111000000101111111001101010010101110101011111111121122221111221121212211222221111222121122121111112121212212212211222211111111111111111111111111", "positions_angstrom": [[5.554, 1.892, 6.21], [6.562, 4.452, 5.701], [10.26, 9.547, 7.647], [0.335, 1.472, 8.766], [4.855, 10.169, 7.574], [3.696, 0.195, 5.233], [7.061, 5.219, 12.956], [0.95, 10.071, 5.32], [9.46, 5.371, 11.84], [6.982, 8.707, 7.675], [5.445, 3.518, 6.504], [10.184, 1.359, 18.886], [4.565, 0.919, 11.522], [2.313, 3.588, 6.137], [0.058, 5.784, 7.912], [3.562, 7.036, 9.583], [10.043, 8.811, 17.096], [0.138, 5.9, 6.298], [1.889, 1.726, 8.369], [1.2, 8.32, 10.835], [4.656, 7.613, 8.479], [2.497, 6.138, 8.74], [1.638, 3.173, 16.089], [7.032, 5.416, 10.353], [2.177, 0.62, 5.693], [10.296, 10.442, 8.975], [3.614, 3.459, 11.492], [7.368, 0.993, 15.154], [8.004, 3.386, 8.928], [8.821, 9.131, 5.616], [3.919, 3.954, 6.046], [5.776, 3.847, 8.094], [0.394, 7.495, 5.948], [2.238, 0.575, 7.302], [6.264, 9.827, 5.434], [5.972, 0.346, 10.881], [7.304, 8.705, 6.061], [3.272, 1.875, 11.248], [0.966, 5.821, 9.202], [3.128, 3.896, 16.162], [8.776, 0.498, 9.416], [4.076, 6.02, 10.758], [0.434, 9.67, 10.217], [3.471, 5.029, 11.93], [7.601, 5.665, 6.144], [6.919, 4.729, 8.898], [8.033, 2.001, 9.78], [2.083, 1.441, 12.285], [7.612, 5.646, 7.766], [0.587, 4.403, 16.404], [9.173, 5.46, 5.697], [6.471, 1.5, 9.859], [2.057, 3.175, 7.685], [10.387, 9.056, 6.104], [0.272, 3.34, 12.589], [5.102, 0.3, 6.09], [5.83, 5.339, 14.042], [5.566, 8.991, 8.44], [0.751, 4.492, 10.113], [0.837, 1.946, 13.209], [7.909, 5.924, 11.7], [7.103, 7.134, 5.607], [0.873, 7.222, 15.56], [1.957, 2.213, 5.271], [0.426, 4.68, 11.71], [1.336, 4.87, 5.787], [5.737, 9.488, 9.985], [7.999, 7.512, 11.746], [1.874, 5.358, 12.221], [0.464, 7.081, 10.082], [2.802, 1.646, 9.705], [7.106, 0.16, 12.068], [6.508, 2.952, 20.375], [0.047, 9.298, 19.536], [8.277, 7.016, 21.147], [1.277, 7.226, 23.234], [9.044, 5.942, 15.652], [1.55, 2.177, 17.37], [8.277, 5.86, 24.71], [10.027, 4.561, 24.339], [4.779, 1.977, 23.237], [4.779, 5.857, 24.706], [9.782, 5.479, 20.582], [8.211, 1.839, 21.049], [5.172, 3.901, 16.917], [6.069, 7.121, 16.906], [6.525, 9.81, 24.336], [6.53, 4.564, 24.337], [7.832, 4.54, 20.571], [6.288, 9.151, 20.834], [6.526, 8.337, 22.944], [1.026, 4.329, 20.998], [1.276, 1.975, 23.238], [0.733, 7.078, 20.964], [1.276, 8.666, 24.759], [8.275, 0.608, 24.714], [8.971, 4.827, 17.362], [9.736, 0.495, 20.607], [10.025, 9.811, 24.337], [3.028, 3.086, 22.953], [10.027, 3.087, 22.951], [8.274, 8.666, 24.756], [4.78, 3.417, 24.764], [3.034, 0.299, 18.519], [5.997, 2.937, 18.513], [5.184, 7.458, 21.202], [3.02, 2.816, 19.848], [4.774, 0.608, 24.709], [10.027, 8.337, 22.947], [3.027, 8.338, 22.947], [2.447, 9.456, 20.651], [8.276, 7.225, 23.232], [2.996, 4.781, 20.565], [9.424, 6.51, 18.735], [4.776, 7.225, 23.232], [3.028, 4.561, 24.339], [1.167, 1.495, 20.971], [1.278, 5.856, 24.708], [5.912, 6.671, 14.98], [6.521, 6.108, 20.492], [4.492, 5.804, 17.308], [4.836, 1.523, 16.595], [1.012, 2.938, 19.277], [7.905, 7.885, 16.829], [8.278, 3.418, 24.764], [1.951, 8.089, 18.048], [10.024, 5.808, 22.752], [2.078, 4.844, 18.759], [8.277, 1.974, 23.239], [4.925, 1.989, 21.225], [1.276, 3.415, 24.767], [3.019, 0.559, 22.753], [3.104, 6.815, 20.051], [3.027, 5.81, 22.753], [10.023, 0.559, 22.754], [3.328, 0.918, 20.555], [4.776, 8.665, 24.76], [6.524, 0.559, 22.753], [8.699, 8.45, 18.686], [7.882, 10.475, 17.847], [1.274, 0.606, 24.711], [6.529, 5.809, 22.749], [6.53, 3.088, 22.95], [3.025, 9.812, 24.337], [10.035, 0.953, 13.2], [9.169, 9.232, 12.212], [8.166, 9.659, 20.37], [4.982, 10.268, 20.103], [2.272, 5.933, 16.94], [2.762, 8.265, 10.342], [0.696, 8.42, 12.323], [0.92, 10.45, 17.558], [9.944, 0.758, 16.061], [5.927, 4.052, 15.069], [4.392, 5.296, 13.246], [8.342, 1.15, 16.601], [6.673, 7.771, 19.152], [1.386, 2.35, 14.705], [8.367, 2.947, 16.904], [8.519, 2.473, 11.228], [8.046, 1.916, 13.108], [5.114, 4.637, 20.543], [6.981, 5.308, 17.532], [1.831, 8.05, 19.84], [4.056, 0.021, 17.024], [9.861, 4.081, 19.035], [2.716, 10.252, 15.964], [9.131, 8.589, 14.323], [9.665, 7.648, 15.679], [5.061, 9.021, 16.99]]}, "structure_after_r2SCAN": {"cell_angstrom": [10.5, 10.5, 30.0], "elements": "O O O O O O O O O O Si O O Si O Si O Si Si Si O O Si O Si Si O O O O O O O O O Si Si Si Si O O O O Si Si Si Si O O O O O O Si O Si Si Si O Si Si O O O Si O O O O O O O Hf O O Hf O O O Hf Hf O Hf O Hf Hf Hf Hf O Hf O O Hf O O O Hf Hf Hf O O O O O O O O O O O O Hf Hf O Hf Hf O O O Hf O O Hf O O O O O Hf O O O O O O Hf O O Hf O O O O Hf O Y O O Y O O Y O O O Mo O O O O Y O O Mo Mo O O O Mo O", "tags": "00000010100110011001011100111000000101111111001101010010101110101011111111121122221111221121212211222221111222121122121111112121212212212211222211111111111111111111111111", "positions_angstrom": [[5.554, 1.892, 6.21], [6.562, 4.452, 5.701], [10.26, 9.547, 7.647], [0.335, 1.472, 8.766], [4.855, 10.169, 7.574], [3.696, 0.195, 5.233], [7.157, 4.988, 12.849], [0.95, 10.071, 5.32], [9.516, 5.284, 11.8], [6.982, 8.707, 7.675], [5.445, 3.518, 6.504], [10.256, 0.764, 18.606], [4.575, 0.859, 11.509], [2.313, 3.588, 6.137], [0.058, 5.784, 7.912], [3.565, 7.01, 9.563], [10.138, 8.233, 16.87], [0.138, 5.9, 6.298], [1.889, 1.726, 8.369], [1.218, 8.301, 10.825], [4.656, 7.613, 8.479], [2.502, 6.132, 8.7], [1.735, 2.695, 15.905], [7.019, 5.398, 10.342], [2.177, 0.62, 5.693], [10.296, 10.442, 8.975], [3.572, 3.351, 11.411], [7.508, 0.427, 14.912], [8.009, 3.383, 8.93], [8.821, 9.131, 5.616], [3.919, 3.954, 6.046], [5.776, 3.847, 8.094], [0.394, 7.495, 5.948], [2.238, 0.575, 7.302], [6.264, 9.827, 5.434], [5.982, 0.313, 10.858], [7.304, 8.705, 6.061], [3.275, 1.769, 11.169], [0.986, 5.797, 9.188], [3.23, 3.398, 15.973], [8.782, 0.509, 9.418], [4.058, 5.948, 10.715], [0.416, 9.625, 10.195], [3.476, 4.915, 11.852], [7.601, 5.665, 6.144], [6.919, 4.729, 8.898], [8.017, 1.994, 9.771], [2.03, 1.253, 12.08], [7.612, 5.646, 7.766], [0.675, 3.912, 16.232], [9.173, 5.46, 5.697], [6.46, 1.477, 9.836], [2.057, 3.175, 7.685], [10.387, 9.056, 6.104], [0.331, 3.217, 12.518], [5.102, 0.3, 6.09], [5.901, 5.026, 13.883], [5.566, 8.991, 8.44], [0.804, 4.442, 10.076], [0.807, 1.748, 13.024], [7.964, 5.827, 11.652], [7.103, 7.134, 5.607], [0.94, 6.674, 15.288], [1.957, 2.213, 5.271], [0.473, 4.583, 11.674], [1.336, 4.87, 5.787], [5.755, 9.453, 9.984], [8.022, 7.412, 11.721], [1.904, 5.26, 12.218], [0.498, 7.033, 10.107], [2.875, 1.567, 9.622], [7.104, 0.133, 12.04], [6.578, 2.367, 20.126], [0.122, 8.714, 19.294], [8.329, 6.431, 20.866], [1.331, 6.607, 22.954], [9.096, 5.384, 15.382], [1.633, 1.648, 17.136], [8.33, 5.241, 24.43], [10.081, 3.942, 24.059], [4.833, 1.358, 22.957], [4.833, 5.238, 24.426], [9.845, 4.882, 20.313], [8.274, 1.244, 20.782], [5.302, 3.411, 16.678], [6.126, 6.662, 16.776], [6.579, 9.191, 24.056], [6.584, 3.945, 24.057], [7.89, 3.956, 20.318], [6.362, 8.569, 20.595], [6.579, 7.718, 22.664], [1.083, 3.738, 20.743], [1.33, 1.356, 22.958], [0.809, 6.487, 20.703], [1.33, 8.047, 24.479], [8.329, -0.011, 24.434], [9.049, 4.28, 17.099], [9.808, -0.101, 20.33], [10.079, 9.192, 24.057], [3.082, 2.468, 22.673], [10.081, 2.468, 22.671], [8.328, 8.048, 24.476], [4.834, 2.798, 24.483], [3.156, -0.209, 18.234], [6.098, 2.379, 18.26], [5.258, 6.853, 20.931], [3.068, 2.253, 19.597], [4.827, -0.011, 24.429], [10.081, 7.718, 22.667], [3.081, 7.719, 22.667], [2.501, 8.898, 20.374], [8.33, 6.606, 22.952], [3.049, 4.205, 20.294], [9.514, 5.926, 18.482], [4.83, 6.607, 22.952], [3.082, 3.942, 24.059], [1.226, 0.902, 20.707], [1.332, 5.237, 24.427], [5.984, 6.305, 14.86], [6.576, 5.514, 20.184], [4.582, 5.297, 17.106], [4.929, 1.078, 16.288], [1.059, 2.364, 19.021], [8.006, 7.3, 16.617], [8.332, 2.799, 24.484], [2.034, 7.554, 17.795], [10.078, 5.189, 22.471], [2.121, 4.321, 18.522], [8.331, 1.356, 22.959], [4.986, 1.4, 20.947], [1.33, 2.796, 24.486], [3.073, -0.06, 22.472], [3.193, 6.263, 19.791], [3.081, 5.191, 22.473], [10.076, -0.06, 22.474], [3.395, 0.342, 20.275], [4.83, 8.046, 24.48], [6.578, -0.06, 22.473], [8.803, 7.876, 18.442], [7.995, 9.914, 17.583], [1.328, -0.012, 24.431], [6.582, 5.19, 22.469], [6.584, 2.469, 22.67], [3.079, 9.194, 24.057], [9.957, 0.836, 13.037], [9.163, 9.16, 12.19], [8.228, 9.092, 20.101], [5.038, 9.661, 19.875], [2.353, 5.435, 16.694], [2.778, 8.235, 10.335], [0.725, 8.423, 12.315], [1.031, 9.867, 17.286], [10.078, 0.166, 15.803], [6.034, 3.643, 14.797], [4.446, 5.07, 13.146], [8.484, 0.585, 16.346], [6.733, 7.23, 18.895], [1.433, 1.95, 14.513], [8.476, 2.414, 16.567], [8.451, 2.471, 11.24], [7.967, 1.896, 13.096], [5.172, 4.051, 20.279], [7.041, 4.768, 17.338], [1.911, 7.47, 19.584], [4.159, -0.435, 16.723], [9.903, 3.483, 18.784], [2.818, 9.759, 15.678], [9.196, 8.114, 14.152], [9.732, 7.092, 15.435], [5.162, 8.572, 16.761]]}, "run_times": ["melt and quench of 2 cells with the learned potential PET-MAD, 64 runs (170 atoms): 2,051 to 5,493 s each on 4 vCPUs (AMD EPYC, Intel Xeon).", "r²SCAN relaxation, 128 runs (170 atoms): 131 to 1,350 s each on 16 vCPUs (AMD EPYC, Intel Xeon).", "HSE06 single point, 4 runs (170 atoms): 487 to 845 s each on 16 vCPUs (AMD EPYC, Intel Xeon)."]}